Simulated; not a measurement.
{"property": "core-level binding energies and their shifts (XPS)", "surface": "bare Mo(110)", "species": "CH3 (methyl radical), adsorbed whole. Its C is bonded to 3 Mo of the surface, in a hollow with no atom of the next layer beneath it.", "structure_from": "r²SCAN+rVV10 in our DFT code relaxed it, after a search with a learned potential. It's the lowest structure found in which the adsorbate stays whole, and its reactions, which may lead lower, weren't searched for. In that functional it lies at -2.65 eV from the clean slab and the free adsorbate.", "series": ["Core levels after adsorption of CHx on bare Mo(110), changing the number of H", "Core levels after adsorption of the radicals CH3, NH2, OH and F on bare Mo(110), changing the element", "Core levels after adsorption of CH3 on the close-packed faces of bare metals, changing the metal", "Core levels after adsorption of CH3 on the metals, nitrides and oxides that meet in selective deposition, changing the surface"], "slab": "The slab was cut from the bulk crystal, with 4 atomic layers. The lowest 2 are held at the bulk's places. Here its cell has 64 Mo, C and 3 H in all, on 1.12 nm², which makes 0.89 of the added species per nm².", "definition": "A binding energy is the energy that takes one electron out of that atom's core shell, with the other electrons relaxed and the nuclei held, as in the main line of an X-ray photoelectron spectrum (XPS). It counts from the Fermi level. For a shift from a gas, the clean face's work function is added. A shift is this line less the other, so that a positive one is a higher binding energy. Its initial-state part is the change in the depth of the shell's Kohn–Sham level without a hole, and its final-state part is the rest, which is negative where the hole is better screened. Satellites, multiplets and vibrations are left out.", "method": "Plane-wave PAW DFT in VASP 6.6.1, in r²SCAN, RPBE and PBEsol, all on that one structure, with a cutoff of 450 eV, real-space projectors, Gaussian smearing of 0.15 eV, a Γ-centred 3×3 mesh, and the Coulomb kernel cut off across the vacuum. The PAW files are Mo_sv, C and H. Each energy is the difference of two self-consistent total energies, with and without the hole (ΔSCF). The hole is spherical and has no spin, and the rest of the core is frozen. The runs have no spin. The electron goes to the Fermi level. Our own classical correction, for a charge and its mirror image with the calculated dipole, takes out the repulsion of the hole's periodic images. Charges are Bader's, from critic2, and count the hole's own. They're only a rough guide to a shift, since a hole makes its atom's basin swell, and the border between two atoms of one element moves easily. So a species' gain of Bader electrons overstates what the hole draws from the slab, most of all where its atom is bonded to the surface. A bond here is a distance within about 0.4 Å of the sum of two covalent radii.", "scale": "The calculation gives only differences, so each functional is made to match one measured line of each element, which no shift depends on: C 1s at 290.84 eV in CH4 gas (as given by Wang and Chong, 2025); Mo 3d5/2 at 227.9 eV from the Fermi level in molybdenum (as given by the X-Ray Data Booklet).", "known_errors": "Our lab check was on faces of metals, clean and with atoms or small molecules. r²SCAN missed 19 measured shifts of the substrate's own top atoms by 0.07 eV on average, or 20% of their mean size (RPBE by 0.06 eV and PBEsol by 0.06 eV), and by 0.1 at most, and had the right sign in 15 of the 15 of 0.2 eV or more. It missed 34 binding energies by 0.20 eV on average, or 0.05% (RPBE by 0.26 eV and PBEsol by 0.27 eV), and by 0.7 at most. In a change of those from one species or surface to another it missed by 0.29 eV, or 23% of the changes' mean size. That met our own marks. On the molecules by which we chose the PAW files, r²SCAN's shifts differed on average from those of all-electron PySCF, whose whole core relaxes, by 0.05 eV for C (1%; 10 molecules; 0.03 eV in the final-state part alone) and 0.17 eV for Mo (3%; 4 molecules; 0.04 eV in the final-state part alone). In tests on Al, Cu or Ru, a line moved by 0.02 eV on average and 0.07 at most with the holes twice as far apart, at the same coverage (6 holes, in PBEsol); by 0.01 eV on average and 0.02 at most with a finer k-mesh (6 holes, in PBEsol); by 0.04 eV on average and 0.14 at most with a cutoff of 600 eV and exact projectors (6 holes, in r²SCAN). At the top of a tall species the holes' distance moved one by 0.11 eV. No thicker slab of a metal was tested. No shift of a surface species from a free molecule was checked against measurements, and such a one also has the error of the face's vacuum level. The lines are for this coverage, and include the field of the species in the other cells. In three PBEsol tests outside metals, a quarter of the coverage moved a line by 0.14 to 0.37 eV, or 14 to 27% of the species' change to the vacuum level. A line also depends on its structure: bonds 0.02 Å shorter moved one molecule's Hf 4f by 0.22 eV.", "substrate": {"about": "Its own lines are of a hole in a supercell of 64 atoms of the bulk crystal, at the slab's calculated lattice. The scales' crystals have lattices of their own, so even a pure metal's line can differ a little from the one that sets its scale.", "binding_energy_eV": {"Mo 3d5/2": {"r²SCAN": 227.9, "RPBE": 227.9, "PBEsol": 227.9}}, "clean_face's_work_function_eV": {"r²SCAN": 4.63, "RPBE": 4.45, "PBEsol": 4.74}, "work_function_with_the_species_in_r²SCAN_eV": 4.35}, "lines": [{"line": "C 1s", "atom": "C1", "which_is": "C in CH3, bonded to 3 H, and to 3 Mo of the surface", "atoms_like_it_with_itself": 1, "bond_lengths_ang": {"H": [1.11, 1.12, 1.12], "surface Mo": [2.28, 2.43, 2.43]}, "height_over_the_clean_face's_outermost_heavy_atom_ang": 1.8, "binding_energy_eV": {"r²SCAN": 284.18, "RPBE": 284.25, "PBEsol": 284.3}, "shifts": [{"from": "free CH4's C bonded to 4 H", "eV": {"r²SCAN": -2.03, "RPBE": -2.15, "PBEsol": -1.8}, "initial-state_part_in_r²SCAN_eV": 2.07, "final-state_part_in_r²SCAN_eV": -4.1}], "in_r²SCAN": {"bader_charge_without_and_with_the_hole_e": [-0.63, -1.28], "species'_gain_of_bader_electrons_with_the_hole": 0.58, "correction_for_the_hole's_images_already_included_eV": 0.0}}, {"line": "Mo 3d5/2", "atom": "Mo2", "which_is": "surface Mo bonded to 10 Mo, and to C of the species", "atoms_like_it_with_itself": 3, "bond_lengths_ang": {"Mo": "2.66 to 3.16", "species C": [2.43]}, "height_over_the_clean_face's_outermost_heavy_atom_ang": 0.0, "binding_energy_eV": {"r²SCAN": 227.76, "RPBE": 227.74, "PBEsol": 227.75}, "shifts": [{"from": "the substrate's own line", "eV": {"r²SCAN": -0.13, "RPBE": -0.15, "PBEsol": -0.15}, "initial-state_part_in_r²SCAN_eV": 0.01, "final-state_part_in_r²SCAN_eV": -0.14}], "in_r²SCAN": {"bader_charge_without_and_with_the_hole_e": [0.13, -0.31], "range_of_the_like_atoms'_initial-state_shifts_from_this_one_eV": [-0.06, 0.0], "correction_for_the_hole's_images_already_included_eV": 0.0}}], "agreement_of_the_functionals": {"shifts_whose_sign_they_agree_on": 2, "shifts_whose_sign_they_disagree_on": 0, "their_mean_span": "0.18 eV, or 17% of the shifts' mean size"}, "clean_face's_top_atoms'_binding_energies_in_r²SCAN_eV": ["Mo bonded to 10 Mo, 0.0 Å deep: 227.71", "Mo bonded to 14 Mo, 2.1 Å deep: 228.03"], "structure": {"about": "In Å, with z along the outward normal. The atoms with lines are numbered, and the rest of the species and the slab's nearest atoms follow.", "cell_ang": [[10.891, 0.0, 0.0], [-3.63, 10.268, 0.0], [0.0, 0.0, 19.0]], "atoms": ["C1 0.00 0.00 0.00", "Mo2 0.27 1.70 -1.72", "H 0.05 1.05 0.39", "H 0.77 -0.55 0.57", "H -0.97 -0.39 0.39", "Mo -1.52 -0.82 -1.72", "Mo 1.23 -0.87 -1.72", "Mo -0.61 0.43 -3.88", "Mo 1.20 3.02 -3.90", "Mo -0.61 4.26 -1.75", "Mo -2.49 1.76 -1.77", "Mo 3.03 1.71 -1.76", "Mo -1.52 3.00 -3.88", "Mo 2.10 0.44 -3.88", "Mo 2.10 4.28 -1.75"]}, "run_times": ["the ground state of a slab in VASP, in PBEsol and then RPBE and then r²SCAN (68 atoms): 1,956 s on 16 vCPUs (AMD EPYC).", "a core hole of a slab in VASP, in PBEsol and then RPBE and then r²SCAN, 2 runs (68 atoms): 1,412 to 2,582 s each on 16 vCPUs (AMD EPYC, Intel Xeon)."]}